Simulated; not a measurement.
{"formula": "InPuOTe2", "space_group": "P4/nmm", "property": "one free layer's structure and bands, and the energy to peel it off the crystal", "method": {"name": "r²SCAN+rVV10", "program": "dft", "known_error": "Layers with moments or a Hubbard U are all but untested against measurement, and in our tests of r²SCAN+rVV10 on others its exfoliation energies lay within the wide scatter of measurements for three crystals and 35% under the one measurement for a fourth, and of gapless layers only graphene has been compared, whose work function it put 0.3 eV too low."}, "notes": ["The layer's values leave out spin–orbit coupling.", "The free layer keeps the order of spins that it has within the crystal, and no other was tried.", "r²SCAN can give a metal moments that the real one lacks, so the layer's may be false, and so may the bands that it has with them.", "With f moments and little or no gap, the free layer can settle with other f orbitals filled than the crystal has, which isn't checked directly, and which probably made an exfoliation energy about 75% too large in one test.", "The crystal's spins or orbitals distort it. The bulk structure given here averages that out, but the layer keeps it, and its strain and contacts are counted from the distorted crystal.", "The layer was relaxed with about 14 Å of vacuum between its images, keeping its symmetry, and wasn't tested for distortions or unstable vibrations. Its cell is converged to about 0.3% by its stress, with any steps made between relaxations in fixed cells.", "The space group and the ground state are the bulk crystal's, as are the sizes of the errors in the later notes, though their warnings about the method hold for the layer too.", "The remaining notes are on the crystal's structure and ground state.", "A partly filled 5f shell has several states in r²SCAN, and a calculation can end in one that is up to 0.1 eV per atom above the lowest, with another gap and another ranking of the magnetic orders. In our tests, r²SCAN's volumes for metals with moments on plutonium ran from 6% too small to 10% too large.", "The ground state's moments on plutonium are the spins alone, without the orbital moments that spin–orbit coupling brings. The real moments on plutonium, and their order, may be quite different, and in many such metals they vanish.", "DFT can miss strong correlation in the 5f bands of plutonium, so the real states at the Fermi level may be quite different.", "r²SCAN+rVV10 can give a metal moments that are too large, or that the real one lacks, and can choose the wrong order."], "caution": "Some of these results are doubtful; see the notes after them.", "values": {"exfoliation_energy_meV_per_Å2": 24.1, "exfoliation_energy_meV_per_atom": 39, "layer_band_gap_eV": 0.0, "layer_states_at_fermi_level_per_eV_per_atom": 0.7, "layer_work_function_eV": 5.21, "layer_magnetic_order": "ferromagnetic", "layer_net_moment_μB_per_formula_unit": 4.59, "layer_thickness_between_outermost_nuclei_Å": 13.19, "layer_strain_when_freed_percent": -0.3, "layer_spacing_in_the_crystal_Å": 16.24, "shortest_contact_between_layers_Å": 3.98}, "structure": {"free_layer": {"layer_group_in_its_standard_setting": "pmaa", "cell": {"a": 5.652, "b": 5.653, "gamma": 90.0}, "columns": ["element", "x", "y", "height_Å", "moment_within_its_sphere_μB"], "atoms": [["In", 0.2491, 0.5, -5.716, 0.0], ["In", 0.7509, 0.0, -5.716, 0.0], ["In", 0.2491, 0.0, 5.716, 0.0], ["In", 0.7509, 0.5, 5.716, 0.0], ["Pu", 0.2521, 0.0, -1.208, 4.15], ["Pu", 0.7479, 0.5, -1.208, 4.15], ["Pu", 0.2521, 0.5, 1.208, 4.15], ["Pu", 0.7479, 0.0, 1.208, 4.15], ["O", 0.0, 0.25, 0.0, -0.04], ["O", 0.0, 0.75, 0.0, -0.04], ["O", 0.5, 0.25, 0.0, -0.06], ["O", 0.5, 0.75, 0.0, -0.06], ["Te", 0.2505, 0.0, -6.593, 0.0], ["Te", 0.7495, 0.5, -6.593, 0.0], ["Te", 0.247, 0.5, -2.872, -0.08], ["Te", 0.753, 0.0, -2.872, -0.08], ["Te", 0.247, 0.0, 2.872, -0.08], ["Te", 0.753, 0.5, 2.872, -0.08], ["Te", 0.2505, 0.5, 6.593, 0.0], ["Te", 0.7495, 0.0, 6.593, 0.0]], "relaxed_in": "r²SCAN+rVV10"}, "bulk_crystal": {"origin_choice": 2, "cell": {"a": 4.01, "c": 16.236}, "sites": [["In", "2c", 0.25, 0.25, 0.3516], ["Pu", "2c", 0.25, 0.25, 0.9262], ["O", "2a", 0.75, 0.25, 0], ["Te", "2c", 0.25, 0.25, 0.1759], ["Te", "2c", 0.25, 0.25, 0.5966]], "relaxed_in": "r²SCAN+rVV10", "starting_structure": "a calculated one from the Alexandria database"}}, "ground_state": {"method": "r²SCAN+rVV10", "program": "dft", "energy_above_hull_meV_per_atom": 22, "magnetic_order": "ferromagnetic", "kind_of_order_is_decided_in_this_method": false}, "notes_on_the_results": {"notes": ["The shortest contact between the crystal's layers is In–Te, which may be partly a chemical bond, unlike those in the van der Waals crystals of our tests.", "The remaining notes are on the crystal's structure and ground state.", "The magnetic order is undecided, since an order that lay near or below parallel spins in rougher runs has no final run on this structure.", "A distortion to a lower symmetry shifts atoms by up to 0.02 Å, which is averaged out in the structure that is given."]}, "run_times": {"this_property": ["r²SCAN+rVV10 single point, 3 runs (spin-polarised): from 6.8 min (20 atoms, 100 k-points, cell with vacuum) to 30 min (40 atoms, 200 k-points) on 16 vCPUs, summing to 43 min.", "r²SCAN+rVV10 single point, 2 runs (40 atoms, 200 k-points, spin-polarised): 35 to 36 min each on 32 vCPUs (Intel Xeon).", "r²SCAN+rVV10 relaxation in a fixed cell, 4 runs (40 atoms, 50 k-points, spin-polarised, cell with vacuum, 4 steps): 15 to 70 min each on 16 vCPUs, summing to 3.1 h.", "r²SCAN+rVV10 single point with band energies (20 atoms, 100 k-points, bands at 81 k-points, spin-polarised, cell with vacuum): 12 min on 16 vCPUs (Intel Xeon).", "Together these used 103 vCPU-hours."]}}